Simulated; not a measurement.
{"formula": "HfNiGe", "space_group": "F-43m", "property": "lattice thermal conductivity", "of": {"temperature_K": 300}, "method": {"name": "the phonons' Boltzmann equation with three-phonon, four-phonon and isotope scattering, and wave-like tunnelling between branches, on forces from r²SCAN", "program": "The DFT code, phono3py 4.13 and FourPhonon 1.3, with our own scripts for the force constants", "known_error": "In our test of r²SCAN near 300 K on 44 crystals that are bonded in three dimensions, it lay typically 13% above single crystals' measured values and 50% above polycrystals', and one in ten was off by a factor of 2."}, "notes": ["The conductivity is a mean over directions, for the perfect lattice as it is at 0 K, whether or not that survives to this temperature.", "The force constants were fitted to the forces in 78 randomly displaced supercells, with Born charges found by perturbation theory with r²SCAN.", "The strongest bonds set the cubic forces' share, which says little of a loosely held atom.", "The carriers' medians are weighted by the heat that each mode carries, and that of the free path needn't be the product of the other two. These medians follow whichever modes still carry the heat, so more scattering can raise them.", "Branches are counted from the lowest at each wavevector.", "The phonons' mesh has 4,913 wavevectors, and a listed mode's share of the heat is that of all its equivalent wavevectors together. The modes nearest Γ also stand for the longer waves that the mesh misses, so their shares, and those of the lowest frequencies, depend on the mesh.", "The grains' walls are taken to scatter every phonon.", "The crystal is taken as perfectly ordered, and any mixing of its elements on one kind of site, as in a solid solution, would usually lower the conductivity, and greatly if their masses differ widely.", "Wavevectors q are in the reciprocal axes of the conventional cell.", "The values leave out spin–orbit coupling.", "The remaining notes are on the crystal's structure and ground state.", "In an intermetallic compound, boride, carbide or silicide of a transition metal, the gap in r²SCAN can be too wide as well as too narrow."], "structure": {"cell": {"a": 5.818}, "sites": [["Hf", "4a", 0, 0, 0], ["Ni", "4c", 0.25, 0.25, 0.25], ["Ge", "4b", 0.5, 0.5, 0.5]], "relaxed_in": "r²SCAN", "starting_structure": "a calculated one from the Open Quantum Materials Database"}, "values": {"conductivity_W_per_m_K": 20, "isotopically_pure_conductivity_W_per_m_K": 21, "conductivity_in_100_nm_grains_W_per_m_K": 8.6, "frequency_below_which_heat_is_carried_in_100_nm_grains_cm-1": {"50%": 83, "90%": 144}, "percent_of_heat_by_the_lowest_three_branches_in_100_nm_grains": 91, "lattice_thermal_diffusivity_mm2_per_s": 8.4, "isochoric_heat_capacity_MJ_per_m3_K": 2.35, "heat_carriers": {"median_free_path_nm": 120, "median_speed_km_per_s": 2.8, "median_lifetime_ps": 37, "percent_of_heat_capacity_that_carries_half_the_heat": 0.95}, "frequency_below_which_heat_is_carried_cm-1": {"50%": 61, "90%": 113}, "percent_of_heat_by_frequency_cm-1": {"0 to 40": 32, "40 to 60": 16, "60 to 80": 20, "80 to 100": 17, "100 to 120": 8, "120 to 140": 2, "over 140": 5}, "percent_of_heat_by_branch": {"1": 24, "2": 31, "3": 41, "4": 1, "5": 1, "6": 2, "7 to 9": 1}, "modes_that_carry_the_most_heat": [{"branch": 3, "at": "q = (1/17, 1/17, 1/17)", "equivalent_wavevectors": 8, "frequency_cm-1": 31, "speed_km_per_s": 5.2, "lifetime_ps": 390, "percent_of_heat": 13.3}, {"branch": 2, "at": "q = (2/17, 2/17, 0)", "equivalent_wavevectors": 12, "frequency_cm-1": 29, "speed_km_per_s": 3.0, "lifetime_ps": 230, "percent_of_heat": 3.0}, {"branch": 3, "at": "q = (2/17, 0, 0)", "equivalent_wavevectors": 6, "frequency_cm-1": 34, "speed_km_per_s": 5.0, "lifetime_ps": 130, "percent_of_heat": 2.8}, {"branch": 2, "at": "q = (3/17, 1/17, 1/17)", "equivalent_wavevectors": 24, "frequency_cm-1": 33, "speed_km_per_s": 2.8, "lifetime_ps": 120, "percent_of_heat": 2.7}, {"branch": 3, "at": "q = (3/17, 1/17, 1/17)", "equivalent_wavevectors": 24, "frequency_cm-1": 57, "speed_km_per_s": 4.8, "lifetime_ps": 42, "percent_of_heat": 2.6}, {"branch": 3, "at": "q = (2/17, 2/17, 0)", "equivalent_wavevectors": 12, "frequency_cm-1": 49, "speed_km_per_s": 5.0, "lifetime_ps": 62, "percent_of_heat": 2.2}, {"branch": 1, "at": "q = (3/17, 1/17, 1/17)", "equivalent_wavevectors": 24, "frequency_cm-1": 33, "speed_km_per_s": 2.9, "lifetime_ps": 98, "percent_of_heat": 2.1}, {"branch": 3, "at": "q = (3/17, 3/17, 1/17)", "equivalent_wavevectors": 24, "frequency_cm-1": 74, "speed_km_per_s": 4.7, "lifetime_ps": 36, "percent_of_heat": 1.9}], "heat_capacity_weighted_anharmonic_linewidth_percent_of_frequency": 0.55, "cubic_forces_at_classical_thermal_displacements_percent_of_harmonic": 12, "four_phonon_percent_of_heat_carrying_phonons_scattering": 3, "tunnelling_percent_of_conductivity": 0}, "ground_state": {"method": "r²SCAN", "program": "dft", "energy_above_hull_meV_per_atom": 0, "magnetic_order": "none"}, "notes_on_the_results": {"notes": ["The conductivity would be 3% higher without four-phonon scattering, and 2% lower in the relaxation-time approximation.", "Our own correction for the longest sound waves, which phono3py's mesh samples poorly, gives 11% of the conductivity.", "By the fitted force constants, the lowest optical mode at Γ is 198 cm⁻¹, with 65% of its kinetic energy on Ge and 34% on Hf; and the lowest mode of the waves that double the cell, at L, is 104 cm⁻¹, moving the atoms mostly across the wavevector, with 77% of its kinetic energy on Hf and 18% on Ni. A mode can be low because its atoms are heavy, so these shares needn't show which atom is held most loosely.", "A separate calculation of its harmonic spectrum, by frozen waves, found no imaginary mode at its own wavevectors."]}, "run_times": {"this_property": ["Drawing of randomly displaced supercells: 1 s on 4 vCPUs (AMD EPYC).", "r²SCAN single point, 78 runs: from 19 s (18 atoms, 18 k-points) to 63 s (30 atoms, 18 k-points) on 4 vCPUs (AMD EPYC), summing to 50 min.", "r²SCAN single point, 4 runs (30 atoms): from 24 s (36 k-points) to 37 s (48 k-points) on 16 vCPUs (AMD EPYC), summing to 2.0 min.", "r²SCAN DFPT permittivity and Born charges with their ground state (3 atoms, 7×7×7 k-mesh, further k-points of its own for the field's response): 14 s on 4 vCPUs (AMD EPYC).", "phono3py and FourPhonon, phonon Boltzmann transport with three-phonon scattering and randomly sampled four-phonon processes, after a fit of force constants to given forces (3 atoms, 4,913 three-phonon q-points): 69 s on 16 vCPUs (Intel Xeon).", "Together these used 4.2 vCPU-hours."]}}